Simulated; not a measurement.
{"formula": "Tl3MgNi2F9", "space_group": "P-3m1", "property": "electric field gradients and quadrupole couplings", "method": {"name": "r²SCAN+U (U = 2.4 eV on Ni)", "program": "our DFT code", "known_error": "In our tests on 74 crystals, none a known magnet or with a U, 83 quadrupole couplings lay typically 10% from the measured ones, but small ones can be far off, and in four salts with nearly degenerate d orbitals Fe's Mössbauer splittings were mostly 1.6 to 3 times too large."}, "notes": ["The gradients are for atoms at rest. Vzz is the tensor's principal value of largest size. A coupling is the size of eQVzz/h, for the isotope's tabulated quadrupole moment Q (Stone, IAEA, INDC(NDS)-0833, 2021). A site's number counts its element's sites in the structure's order.", "Spin–orbit coupling is left out, which can move the gradients at and beside Tl. In our tests it moved some heavy elements' by next to nothing, and Bi's in Bi₂Se₃ by over half.", "The gradient at Ni is less sure than the known error says. In our repeats of gradients over 0.3 × 10²¹ V/m² that passed our other checks, our DFT code's and VASP's sizes differed by over a quarter at 17 of 48 sites of Ni and 12 of 44 of Ir, against 4% of all others.", "The gradients are those of the magnetic state, whose order, uneven filling of the orbitals or slight distortion can give a site a gradient or an asymmetry that the structure's symmetry forbids. Where it makes a site's atoms differ, the largest is given. An NQR line leaves out the hyperfine field of that order, which would split it.", "The remaining notes are on the crystal's structure and ground state.", "In our tests on five chlorides and bromides, the gap in r²SCAN with a U was up to 1.5 eV too narrow. We have tested no fluoride, whose gap may be several eV too narrow.", "r²SCAN+U can choose the wrong magnetic order, or give one to a crystal that really has none."], "values": {"sites": {"Tl1": {"Vzz_1e21_V_per_m2": -0.02, "asymmetry": 0.0}, "Tl2": {"Vzz_1e21_V_per_m2": 0.0}, "Mg": {"Vzz_1e21_V_per_m2": 0.018, "asymmetry": 0.0, "Vzz_axis": "along c", "isotope": "25Mg", "quadrupole_coupling_size_MHz": 0.088, "highest_NQR_line_MHz": 0.026}, "Ni": {"Vzz_1e21_V_per_m2": 0.007, "asymmetry": 0.0, "isotope": "61Ni", "quadrupole_coupling_size_MHz": 0.027, "highest_NQR_line_MHz": 0.014}, "F1": {"Vzz_1e21_V_per_m2": 10.5, "asymmetry": 0.01}, "F2": {"Vzz_1e21_V_per_m2": 7.71, "asymmetry": 0.01}}}, "structure": {"cell": {"a": 5.778, "c": 7.078}, "sites": [["Tl", "1a", 0, 0, 0], ["Tl", "2d", "1/3", "2/3", 0.3303], ["Mg", "1b", 0, 0, 0.5], ["Ni", "2d", "1/3", "2/3", 0.8311], ["F", "3e", 0.5, 0, 0], ["F", "6i", 0.1659, 0.8341, 0.6655]], "relaxed_in": "r²SCAN+U (U = 2.4 eV on Ni)", "starting_structure": "a calculated one from the Alexandria database"}, "ground_state": {"method": "r²SCAN+U", "program": "our DFT code", "energy_above_hull_meV_per_atom": 2, "magnetic_order": "antiferromagnetic"}, "notes_on_the_results": {"notes": ["At Tl2, Vzz is under 0.005 in size, and is counted as zero.", "We haven't compared a gradient at Tl1 with measurement, so the known error doesn't cover it."]}, "run_times": {"this_property": ["Our DFT code, r²SCAN+U single point with electric field gradients (15 atoms, 243 k-points, spin-polarised): 18 s on 16 vCPUs (Intel Xeon)."]}}